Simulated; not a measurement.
{"formula": "In2Ta3Cl9", "space_group": "C2/m", "property": "point defect", "of": {"defect": "Ta vacancy", "site": ["Ta", "8j", 0.1274, 0.4035, 0.1417]}, "method": {"name": "HSE06 supercell at one k-point, with the atoms held where r²SCAN+rVV10 left them after a search in PBEsol, and corrected for its size", "program": "VASP 6.6.1, with our DFT code for the band gap and the permittivities, and pydefect 0.10.1 for the correction"}, "notes": ["Charges from +3 to −3 were calculated, in a supercell of 56 atoms whose images lie 11.1 Å apart. There, at one mean-value k-point, away from Γ, VASP relaxed 25 defect structures with PBEsol, and then, with r²SCAN+rVV10, the best at each charge that the defect held. A relaxation stops, often at its first step in the second functional, once it is predicted to gain under 4 meV more in the first or 8 meV in the second, and that gain is counted. One that runs out of steps may have up to 50 meV left. The size correction (after Kumagai and Oba) uses a static permittivity of 9.7 to 12.4 by axis. Of two sites it is on the one that is lowest at a charge of +1, by 0.24 eV in PBEsol. Its other charges were started only there, and on another site its levels may differ.", "Each charge's spin was chosen at a k-point that splits degenerate levels, and in PBEsol unless another came close there, so a higher one may be the true one. Only the nearest neighbours are listed, so longer bonds may be left out.", "The remaining notes are on the crystal's structure and ground state.", "The gap of a halide in r²SCAN+rVV10 is typically 25 to 35% too narrow, by our tests.", "With spin–orbit coupling a gap in r²SCAN+rVV10 is usually too narrow, so it needn't be nearer the real one than the gap without."], "caution": "Some of these results are doubtful; see the notes after them.", "structure": {"cell": {"a": 11.067, "b": 14.834, "c": 9.483, "beta": 117.2}, "sites": [["In", "8j", 0.1007, 0.1477, 0.34], ["Ta", "4i", 0.3992, 0, 0.1345], ["Ta", "8j", 0.1274, 0.4035, 0.1417], ["Cl", "4g", 0, 0.2686, 0], ["Cl", "4i", 0.1908, 0, 0.6609], ["Cl", "4i", 0.2698, 0, 0.3022], ["Cl", "8j", 0.033, 0.3838, 0.3294], ["Cl", "8j", 0.2096, 0.2218, 0.6745], ["Cl", "8j", 0.2288, 0.1163, 0.9908]], "relaxed_in": "r²SCAN+rVV10", "starting_structure": "a calculated one from the Materials Project"}, "values": {"host_band_gap_eV": 1.67, "stable_charges": [0, -1, -2, -3], "further_charges_may_be_stable": true, "transition_levels": [{"charges": "0/-1", "above_valence_band_eV": 0.42, "below_conduction_band_eV": 1.25}, {"charges": "-1/-2", "above_valence_band_eV": 0.77, "below_conduction_band_eV": 0.9}, {"charges": "-2/-3", "above_valence_band_eV": 1.61, "below_conduction_band_eV": 0.06}]}, "ground_state": {"method": "r²SCAN+rVV10", "program": "our DFT code", "energy_above_hull_meV_per_atom": 0, "magnetic_order": "none"}, "notes_on_the_results": {"notes": ["VASP then ran HSE06 on four of the defect's structures and on the perfect cell, with the atoms held. Those are the states that were stable in r²SCAN or might become so, and the hybrid hasn't tested any other charge. The valence-band top is the perfect cell's highest level, moved by r²SCAN's step from its k-point to the true top, and the gap of 1.7 eV is HSE06's by our DFT code. These values leave out spin–orbit coupling, which narrows the ground state's gap by 0.12 eV.", "As the Fermi level rises through the gap, the defect's charge seems to go from 0 to −1, then −2, then −3. (0/−1) lies 0.42 eV above the valence-band top and 1.25 eV below the conduction-band bottom. (−1/−2) lies 0.77 eV above the valence-band top and 0.90 eV below the conduction-band bottom. (−2/−3) lies 1.61 eV above the valence-band top and 0.06 eV below the conduction-band bottom. No positive state was found to be stable in the gap.", "Counting from the valence-band top, the study from r²SCAN+rVV10's energies, in the same gap, has (0/−1) at 0.41 eV; (−1/−2) at 0.60 eV; (−2/−3) at 1.55 eV.", "At a charge of 0, with three unpaired electrons and 88% of the atoms' spin on four Ta, its 5 nearest Cl (at first 2.46 to 2.62 Å away) move by up to 0.5 Å outwards and 0.1 Å inwards, and its 4 nearest Ta (at first 2.87 Å away) move by under 0.05 Å on average. At a charge of −1, with two unpaired electrons and 77% of the atoms' spin on two Ta, its 5 nearest Cl (at first 2.46 to 2.62 Å away) move by up to 0.5 Å outwards and 0.1 Å inwards, and its 4 nearest Ta (at first 2.87 Å away) move by under 0.05 Å on average. At a charge of −2, with three unpaired electrons and 88% of the atoms' spin on four Ta, one In atom nearby moves 1.0 Å towards the site, and then has 3 Cl at 2.80 to 3.04 Å, while one other In atom moves 0.6 Å towards the site. At a charge of −3, with two unpaired electrons and 82% of the atoms' spin on four Ta, one In atom nearby moves 1.0 Å towards the site, and then has 5 Cl at 2.83 to 3.45 Å, while one other In atom moves 0.8 Å towards the site.", "That near the conduction-band bottom, and at so high a charge, (−2/−3) may not lie in the gap at all, given the error of the correction for the cell's size.", "The study in r²SCAN has these doubts, which the hybrid hasn't tested. Two or more of the vacancy's holes can bond the anions around it in many ways, and the search began from few of those. In our tests on cations' vacancies a wider one lowered some states by over 1 eV, and changed the stable charges of 25 of 38, mostly by adding a positive one low in the gap. So at the charges that hold that many holes the energy may be too high, and a stable charge or a level may be missing or wrong. A separate search, for the crystal's doping limits, found this defect lower, with a formation energy at the valence-band top of 4.93 eV at a charge of −3, though perhaps on another site. So a stable charge or a level may be missing or wrong here.", "In r²SCAN another spin lay about as low at a charge of −1 and −3. The hybrid wasn't run with that spin, so such a charge may be more stable than it seems here.", "In the study in r²SCAN, the last electron at a charge of −3 is bound hardly more deeply, if at all, than one that traps itself in the perfect crystal, which gains perhaps 0.26 eV with its self-interaction avoided. So it may belong or pass to the host, and that charge may not be stable."], "on_the_method": {"known_error": "This sort of defect wasn't checked systematically, but donors' levels deeper than 0.1 eV were 0.3 eV from measured ones on average, and anion vacancies' 0.5 eV."}}, "run_times": {"this_property": ["Our DFT code, r²SCAN single point (28 atoms, 16 k-points): 22 s on 4 vCPUs (AMD EPYC).", "Our DFT code, r²SCAN single point (28 atoms, 60 k-points): 17 s on 16 vCPUs (AMD EPYC).", "Our DFT code, r²SCAN single point with band energies, 2 runs (28 atoms, 16 k-points): 15 s (bands at 15 k-points) and 21 s (bands at 45 k-points) on 16 vCPUs (AMD EPYC).", "Our DFT code, HSE06 single point with band energies (28 atoms, 3×3×3 k-mesh, bands at 3 k-points): 4.2 min on 32 vCPUs (AMD EPYC).", "Our DFT code, r²SCAN single point with band energies (28 atoms, 36 k-points, bands at 4 k-points): 8 s on 16 vCPUs (AMD EPYC).", "Our DFT code, r²SCAN DFPT Γ-point phonons, permittivity and Born charges with their ground state (28 atoms, 36 k-points, further k-points of its own for the field's response): 3.1 min on 16 vCPUs (AMD EPYC).", "pydefect, finite-size charge corrections, 32 runs: 2 to 4 s each on 4 vCPUs, summing to 81 s.", "Its runs, timed or not, include those on the perfect crystal, and the semilocal search for the defect's structures."]}}